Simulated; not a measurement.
{"formula": "K3Ca2TaO6", "space_group": "C2/m", "property": "relaxed structure and formation energy", "method": {"name": "r²SCAN", "program": "dft", "known_error": "On oxides and halides in our tests, it missed measured formation enthalpies by 0.07 eV per atom and volumes by 1% on average. Its competing phases and elements may have used any of our builds. Put on one zero, their energies agreed within 0.13 meV per atom in nine of ten, but about one magnetic run in fifty ended in another state."}, "notes": ["A learned potential took the relaxation's first steps, and DFT finished it. No distortion of lower symmetry was looked for, except any that an order of spins or orbitals brings, so the crystal may be unstable against one.", "The values with spin–orbit coupling rest on a further run, with no atom moved. All the others leave it out.", "The hull is built from a list of measured and predicted phases of these elements, in the same method. Most of those were relaxed by a learned potential and then loosely by DFT, which in a few left the potential's cell as it was.", "In our tests the cohesive energies of 22 transition metals missed by 0.4 eV per atom on average, and a compound carries its elements' errors in proportion.", "A label such as K1 counts that element's sites, in the structure's order.", "The formation energy is relative to bcc K, fcc Ca, bcc Ta and O₂ molecules.", "Our list of phases has no other structure of this formula, so none was compared.", "In a wide-gap oxide of Ti, V, Nb, Ta, Mo or W, the gap in r²SCAN is typically 0 to 15% below the measured edge of absorption, by our tests."], "values": {"formation_energy_eV_per_atom": -2.716, "energy_above_hull_meV_per_atom": 0, "cohesive_energy_eV_per_atom": 5.36, "band_gap_eV": 4.56, "gap_is_direct": false, "least_direct_gap_eV": 4.6, "density_g_per_cm3": 4.4, "volume_Å3_per_atom": 14.93, "magnetic_order": "none", "formation_energy_with_spin_orbit_eV_per_atom": -2.715, "band_gap_with_spin_orbit_eV": 4.55, "least_direct_gap_with_spin_orbit_eV": 4.59, "dimensions_of_bonding": 3, "is_polar": false, "nearest_neighbours_Å": {"Ta–O": 2.03, "Ca–O": 2.37, "K–O": 2.65}, "neighbours": {"K1": "6 O (4 at 2.65 and 2 at 2.92 Å)", "K2": "6 O (2 at 2.66, 2 at 2.67 and 2 at 2.90 Å)", "Ca": "6 O at 2.37 Å [CaO₆ octahedron, angles 73 to 99°]", "Ta": "6 O at 2.03 Å [TaO₆ octahedron]", "O1": "1 Ta at 2.03 Å, 2 Ca at 2.37 Å and 3 K (2 at 2.67 and 1 at 2.92 Å)", "O2": "1 Ta at 2.03 Å, 2 Ca at 2.37 Å and 3 K (1 at 2.65, 1 at 2.66 and 1 at 2.90 Å)"}, "shortest_distances_of_other_pairs_Å": {"K–K": 3.33, "Ca–Ca": 3.36, "Ca–Ta": 3.36, "K–Ca": 3.6, "K–Ta": 3.61}, "lowest_mixture_of_other_formulas": [{"formula": "K3TaO4", "space_group": "P-1", "share_of_atoms": 0.667, "formation_energy_eV_per_atom": -2.459, "structure_is_by_analogy": true}, {"formula": "CaO", "space_group": "Fm-3m", "share_of_atoms": 0.333, "formation_energy_eV_per_atom": -3.219, "structure_is_from": "the Materials Project"}], "energy_above_that_mixture_meV_per_atom": -4}, "structure": {"cell": {"a": 5.83, "b": 10.084, "c": 6.398, "beta": 107.72}, "sites": [["K", "2a", 0, 0, 0], ["K", "4g", 0, 0.3303, 0], ["Ca", "4h", 0, 0.1665, 0.5], ["Ta", "2d", 0, 0.5, 0.5], ["O", "4i", 0.2728, 0, 0.6847], ["O", "8j", 0.2063, 0.3552, 0.6841]], "relaxed_in": "r²SCAN", "before_relaxation": {"source": "a calculated one from the Alexandria database", "space_group": "C2/m", "cell": {"a": 5.896, "b": 10.203, "c": 6.466, "beta": 107.79}, "sites": [["K", "2a", 0, 0, 0], ["K", "4g", 0, 0.3316, 0], ["Ca", "4h", 0, 0.1665, 0.5], ["Ta", "2d", 0, 0.5, 0.5], ["O", "4i", 0.2726, 0, 0.6838], ["O", "8j", 0.2062, 0.3553, 0.6839]]}}, "notes_on_the_results": {"notes": ["Through its 6 O, Ca shares edges with 3 Ca and 3 Ta. Through its 6 O, Ta shares edges with 6 Ca. That count leaves out K.", "The relaxed crystal is itself among the listed phases, one from Alexandria.", "No moments survive from a start with parallel spins.", "The band gap is indirect, from a point near k = (0.1, 1, 0.33) to the zone-boundary point k = (0, 1, 0). The least direct gap lies at the zone-boundary point k = (0, 1, 0). Here k is in the reciprocal axes of the conventional cell."]}, "run_times": {"relaxation_and_ground_state": ["The learned potential PET-MAD, first guess at the structure, which DFT may not use (12 atoms): 11 s on 4 vCPUs (Intel Xeon).", "r²SCAN single point, 3 runs (12 atoms): from 8 s (32 k-points) to 29 s (245 k-points) on 4 vCPUs (Intel Xeon), summing to 56 s.", "r²SCAN relaxation (12 atoms, 60 k-points, 4 steps): 15 s on 4 vCPUs (Intel Xeon).", "r²SCAN single point with band energies (12 atoms, 60 k-points, bands at 120 k-points): 12 s on 16 vCPUs (Intel Xeon).", "r²SCAN single point with band energies, 2 runs (12 atoms, 60 k-points): 14 s (bands at 33 k-points) and 21 s (bands at 57 k-points) on 4 vCPUs (Intel Xeon).", "r²SCAN+SOC single point with band energies (12 atoms, 32 k-points, bands at 12 k-points): 9 s on 16 vCPUs (Intel Xeon).", "Together these used 13 vCPU-minutes."]}}